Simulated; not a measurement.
{"formula": "YPtSb", "space_group": "F-43m", "property": "a U for most anions' p and metals' d shells, and the gap", "method": {"name": "ACBN0, starting from the crystal as relaxed in r²SCAN", "program": "Octopus 16.4; Quantum ESPRESSO 7.5", "run_in": "PBEsol+U by ACBN0", "as_run": ["Octopus calculated a U, less its J, for each shell below, from its own orbitals and occupations by ACBN0, self-consistently in PBEsol, without spin or spin–orbit coupling and with no atom moved."], "by_quantity": ["band gap: PBEsol with ACBN0's U's; with no U on a p shell"], "in_general": "ACBN0 gives most anions' p shells and most metals' filled or filling d shells a U, from their Hartree–Fock energy, self-consistently in PBEsol without spin–orbit coupling. Its orbitals aren't orthogonalised, which can change gaps by 1 eV. A magnet starts from its ground state's order, and its orbitals' states aren't searched. On 67 crystals, four magnetic, our tests missed measured gaps by 0.5 eV on average, and by up to 2.4. Octopus calculates the U's and the bands, and Quantum ESPRESSO checks the gap with the same U's. Our own scripts read the gaps from them."}, "notes": ["Octopus calculated a U, less its J, for each shell below, from its own orbitals and occupations by ACBN0, self-consistently in PBEsol, without spin or spin–orbit coupling and with no atom moved.", "The band edges were sought on the k-mesh, and at the ground state's own edges and nearest valleys.", "No p shell gets a U in this crystal, so a gap between s and p bands stays about as narrow as in plain PBEsol."], "structure": {"cell": {"a": 6.585}, "sites": [["Y", "4a", 0, 0, 0], ["Pt", "4c", 0.25, 0.25, 0.25], ["Sb", "4b", 0.5, 0.5, 0.5]], "relaxed_in": "r²SCAN", "starting_structure": "a measured one from the Crystallography Open Database"}, "values": {"band_gap_by_ACBN0_in_eV": "0.22 (with no U on a p shell)", "mean_U_of_the_most_electronegative_anion's_p_shell_by_ACBN0_in_eV": null}, "notes_on_the_results": {"notes": ["Hubbard U: Pt 5d 6.79, Sb 4d 18.27 and Y 4d 0.88 eV. No other shell gets one. A state counts towards a U by its share on that shell, so the U is smaller, often by half, where the shell's band mixes with another.", "Band gap: those U's give 0.22 eV (Quantum ESPRESSO, which checks it, gives 0.23 eV). It is direct. In plain PBEsol, on the same structure, the gap is 0.13 eV."]}, "run_times": {"this_calculation": ["Octopus, PBEsol ACBN0 self-consistent DFT+U ground state with a second run without U (3 atoms, 4×4×4 k-mesh, 28×28×28 real-space grid): 2.6 min on 16 vCPUs (Intel Xeon)."]}}